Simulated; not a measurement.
{"material": "amorphous SiO₂/largely crystalline HfO₂ with an oxide layer of 75% Te and 25% Ga", "family": "dipole layers between amorphous silica and largely crystalline hafnia", "design": {"dopant": "Ga", "codopant": "Te", "share": 75}, "added_cations_1e14_per_cm2": {"Ga": 1.81, "Te": 5.44}, "method": "Learned potentials made this structure. NEP89 quenched the two films, and PET-MAD relaxed them, and then, with every mass set to 25 u, melted the middle of the stack at 5000 K, held it at 3200 K for 4.5 ps, cooled it to 1400 K in 9 ps and then to 100 K, and relaxed it. r²SCAN at 500 eV (PAW, Γ point, dipole correction) then relaxed it for up to 12 steps, towards 0.12 eV/Å. Atoms tagged 0 stayed where the potentials put them, and those tagged 2 moved as one body. The undoped stacks' and crystalline oxides' values were calculated beforehand in the DFT code, with the same PAW files. A threshold shift is the vacuum step of a blank, which is the same stack with a layer of HfO₂, less this stack's.", "check_against_measurements": "This method missed its check: for six elements, differences between mean shifts were 0.32 V off, where 0.25 was allowed and predicting no change gives 0.44. That supports a large change's direction, and not its size. The other quantities are unchecked. No measured shift was compared for Ga. No measured shift was compared for Te.", "limits": "There is no silicon channel, gate metal or fixed charge, and the layer was put at the interface by hand. The potentials have no explicit long-range electrostatics. PET-MAD's energies favour large dipoles more than r²SCAN's do, so it probably exaggerates differences between layers. The slab's free faces can set its gap. The melt's height is fixed by an assumed volume for each oxide, which the added thickness mostly repeats.", "note": "This is one small glass. Its step scatters from glass to glass by 0.6 to 1.2 V, depending on the layer, so only the mean of many is a prediction. A state's shares are as the DFT code divides it among the atoms, and another division would give other shares.", "zero_of_the_shifts": "The blank only adds HfO₂ to HfO₂, which should shift nothing, yet its vacuum step lies 0.26 ± 0.05 V from that of the stack with no layer, for an unknown cause. So the zero of these shifts is unsure by about that much, and those from the blank were mostly more negative than the measured ones.", "threshold_shift_of_all_cells_V": {"mean": -0.64, "standard_error": 0.068, "cells": 127, "mean_from_the_stack_with_no_layer": -0.374}, "r2SCAN": {"vacuum_step_hafnia_less_silica_eV": -1.644, "slab_gap_eV": 3.508, "highest_filled_state_shares": {"O": 0.78, "Si": 0.01, "Hf": 0.01, "Te": 0.19, "Ga": 0.0}, "lowest_empty_state_shares": {"O": 0.44, "Si": 0.0, "Hf": 0.04, "Te": 0.5, "Ga": 0.01}, "threshold_shift_V": 0.074, "largest_force_left_eV_per_angstrom": 0.083, "dopants": {"Ga": {"effective_coordination_number": 4.16, "oxygen_bond_angstrom": 1.874, "share_of_its_oxygens_on_Si": 0.22, "share_of_its_oxygens_on_Hf": 0.44}, "Te": {"effective_coordination_number": 3.03, "oxygen_bond_angstrom": 1.897, "share_of_its_oxygens_on_Si": 0.18, "share_of_its_oxygens_on_Hf": 0.47}}, "Si_O_Si_bridges": 44, "oxygens_on_one_Si": 8, "O_O_bonds": 0}, "structure_from_the_learned_potentials": {"cell_angstrom": [10.5, 10.5, 30.0], "elements": "O Si Si O O Si Si O O Si O O O O O O Si Si O O O O O Si O O O O O Si O O Si Si Si O O O O O Si O Si O O Si O Si O O O O O O Si Si Si O Si O Si O O O O O Si Si Si O O O O O O O Hf O O Hf Hf O Hf O Hf O O Hf O O O Hf O O Hf O Hf O O Hf O O O O Hf O O O Hf Hf O O O Hf O Hf O Hf O O O Hf O Hf O Hf O O O Hf O O Hf O O Hf O Hf O O O Hf O O O O O Te Te Ga O O O O Te O Te O Ga O Te O O O O O Te", "tags": "01110110100100100000110011110000010110001101001101000110001101001101100012212112121121211212222111121122221221122221211121122112121112212211212211111111111111111111111", "positions_angstrom": [[3.617, 1.126, 7.524], [0.854, 0.285, 12.649], [5.745, 1.895, 11.701], [8.258, 0.84, 10.402], [2.63, 7.328, 5.698], [7.686, 7.677, 11.725], [1.206, 2.204, 10.661], [6.095, 4.151, 5.935], [5.165, 3.03, 12.74], [1.507, 3.139, 6.32], [9.418, 0.23, 6.152], [0.202, 6.169, 11.374], [2.141, 4.634, 6.081], [0.182, 6.115, 6.144], [6.025, 2.688, 10.3], [10.441, 2.784, 5.988], [6.279, 2.517, 6.125], [1.749, 6.162, 6.474], [7.219, 9.412, 7.003], [8.988, 1.961, 8.074], [1.997, 10.035, 11.713], [9.727, 0.057, 12.507], [2.459, 2.173, 5.424], [8.832, 9.543, 7.104], [1.167, 1.83, 12.266], [4.096, 8.687, 10.923], [0.724, 3.702, 10.641], [3.823, 9.664, 13.461], [9.32, 8.074, 6.708], [2.61, 7.685, 8.793], [4.846, 8.746, 6.464], [6.202, 2.205, 7.724], [6.778, 5.261, 6.925], [3.673, 7.952, 16.489], [9.443, 6.507, 7.08], [0.267, 1.155, 9.892], [7.748, 7.718, 15.668], [1.699, 2.822, 7.915], [9.465, 6.393, 8.711], [7.808, 2.2, 5.673], [2.815, 10.022, 14.738], [6.227, 7.089, 11.113], [3.26, 8.761, 6.241], [2.57, 8.592, 15.469], [5.09, 1.649, 5.408], [9.194, 1.832, 6.45], [2.694, 1.862, 10.066], [3.633, 9.932, 11.861], [9.324, 9.931, 8.603], [8.755, 9.988, 17.454], [3.969, 6.852, 9.107], [2.619, 8.9, 7.719], [6.53, 4.688, 8.425], [3.582, 0.609, 15.63], [8.19, 0.224, 11.886], [3.077, 2.262, 8.551], [6.088, 8.315, 7.371], [6.265, 6.781, 6.88], [10.308, 7.041, 10.079], [2.804, 4.599, 12.488], [3.602, 1.123, 5.894], [6.356, 10.07, 15.773], [8.343, 5.433, 6.58], [1.749, 6.509, 8.081], [4.629, 0.694, 11.533], [1.041, 9.767, 17.63], [5.746, 3.326, 8.802], [9.343, 0.897, 9.232], [5.083, 7.658, 10.117], [5.972, 8.356, 9.003], [3.092, 10.142, 5.391], [4.138, 3.494, 8.652], [6.778, 9.824, 20.971], [0.262, 7.968, 22.586], [0.311, 9.719, 24.54], [9.442, 9.716, 20.215], [1.677, 9.717, 23.066], [5.019, 7.62, 15.611], [8.283, 5.544, 17.102], [6.926, 2.711, 23.084], [0.175, 7.987, 20.366], [5.514, 0.966, 22.596], [5.163, 4.305, 16.728], [4.199, 2.506, 20.708], [9.517, 4.462, 24.176], [4.377, 7.023, 19.512], [8.37, 9.715, 24.606], [0.118, 4.667, 20.502], [5.783, 2.488, 16.579], [8.037, 4.46, 22.797], [6.373, 5.227, 15.292], [6.926, 6.212, 23.084], [3.112, 9.716, 24.6], [8.371, 6.215, 24.606], [1.676, 2.716, 23.063], [3.556, 3.857, 17.796], [5.598, 8.082, 20.498], [3.563, 4.721, 20.227], [1.837, 7.922, 19.175], [6.929, 9.713, 23.08], [1.408, 9.738, 20.899], [10.118, 3.295, 16.63], [5.556, 2.711, 24.556], [5.51, 4.46, 22.598], [1.676, 6.218, 23.066], [2.792, 7.968, 22.782], [0.178, 6.22, 15.934], [8.04, 7.963, 22.792], [9.516, 7.964, 24.176], [5.496, 4.313, 20.485], [6.618, 6.124, 20.888], [5.511, 7.956, 22.597], [8.37, 2.71, 24.609], [9.518, 0.964, 24.175], [5.556, 6.209, 24.556], [2.669, 9.85, 19.024], [0.26, 4.466, 22.584], [5.445, 0.928, 20.385], [7.067, 8.058, 19.04], [4.241, 9.683, 20.396], [0.313, 2.717, 24.541], [2.773, 2.882, 19.352], [6.688, 2.676, 20.902], [4.259, 4.465, 24.178], [5.555, 9.713, 24.547], [2.725, 6.089, 19.004], [1.392, 6.214, 20.927], [2.794, 0.965, 22.78], [9.444, 1.782, 19.11], [4.259, 7.964, 24.178], [1.282, 4.502, 18.899], [6.205, 4.806, 18.586], [0.16, 0.888, 20.461], [2.79, 4.469, 22.782], [0.312, 6.215, 24.542], [5.153, 0.673, 16.993], [0.265, 0.971, 22.584], [4.26, 0.964, 24.176], [1.652, 1.135, 19.188], [1.117, 2.817, 20.94], [8.043, 0.963, 22.789], [7.931, 6.216, 18.992], [3.113, 2.716, 24.592], [3.113, 6.218, 24.597], [0.382, 4.293, 13.9], [4.01, 9.155, 17.551], [3.224, 6.52, 17.058], [10.107, 8.796, 16.942], [3.446, 3.206, 13.574], [7.887, 9.785, 19.118], [3.908, 4.238, 15.04], [9.355, 6.363, 20.524], [7.804, 6.945, 13.146], [4.013, 1.116, 18.632], [6.339, 8.592, 14.65], [8.954, 4.292, 19.278], [8.686, 3.001, 17.897], [7.073, 1.29, 12.473], [0.956, 4.749, 12.123], [1.345, 0.0, 14.175], [0.923, 4.578, 15.713], [6.521, 0.504, 18.659], [9.728, 7.613, 18.451], [8.952, 7.784, 10.715], [1.237, 7.944, 9.818], [7.433, 9.299, 12.034], [8.125, 5.847, 15.161]]}, "structure_after_r2SCAN": {"cell_angstrom": [10.5, 10.5, 30.0], "elements": "O Si Si O O Si Si O O Si O O O O O O Si Si O O O O O Si O O O O O Si O O Si Si Si O O O O O Si O Si O O Si O Si O O O O O O Si Si Si O Si O Si O O O O O Si Si Si O O O O O O O Hf O O Hf Hf O Hf O Hf O O Hf O O O Hf O O Hf O Hf O O Hf O O O O Hf O O O Hf Hf O O O Hf O Hf O Hf O O O Hf O Hf O Hf O O O Hf O O Hf O O Hf O Hf O O O Hf O O O O O Te Te Ga O O O O Te O Te O Ga O Te O O O O O Te", "tags": "01110110100100100000110011110000010110001101001101000110001101001101100012212112121121211212222111121122221221122221211121122112121112212211212211111111111111111111111", "positions_angstrom": [[3.617, 1.126, 7.524], [0.806, 0.322, 12.563], [5.724, 1.935, 11.691], [8.21, 0.864, 10.363], [2.63, 7.328, 5.698], [7.67, 7.719, 11.659], [1.171, 2.242, 10.614], [6.095, 4.151, 5.935], [5.143, 3.068, 12.724], [1.507, 3.139, 6.32], [9.418, 0.23, 6.152], [0.158, 6.214, 11.346], [2.141, 4.634, 6.081], [0.182, 6.115, 6.144], [6.032, 2.718, 10.298], [10.441, 2.784, 5.988], [6.279, 2.517, 6.125], [1.749, 6.162, 6.474], [7.219, 9.412, 7.003], [8.988, 1.961, 8.074], [1.969, 10.092, 11.634], [9.681, 0.088, 12.448], [2.459, 2.173, 5.424], [8.832, 9.543, 7.104], [1.113, 1.875, 12.22], [4.071, 8.734, 10.866], [0.671, 3.732, 10.551], [3.776, 9.703, 13.386], [9.32, 8.074, 6.708], [2.61, 7.685, 8.793], [4.846, 8.746, 6.464], [6.202, 2.205, 7.724], [6.778, 5.261, 6.925], [3.648, 8.052, 16.391], [9.443, 6.507, 7.08], [0.25, 1.15, 9.882], [7.707, 7.791, 15.551], [1.699, 2.822, 7.915], [9.465, 6.393, 8.711], [7.808, 2.2, 5.673], [2.743, 10.071, 14.628], [6.197, 7.111, 11.114], [3.26, 8.761, 6.241], [2.542, 8.636, 15.358], [5.09, 1.649, 5.408], [9.194, 1.832, 6.45], [2.671, 1.881, 10.062], [3.6, 9.986, 11.79], [9.324, 9.931, 8.603], [8.684, 10.183, 17.164], [3.969, 6.852, 9.107], [2.619, 8.9, 7.719], [6.53, 4.688, 8.425], [3.464, 0.711, 15.489], [8.144, 0.259, 11.845], [3.077, 2.262, 8.551], [6.088, 8.315, 7.371], [6.265, 6.781, 6.88], [10.292, 7.084, 10.048], [2.853, 4.614, 12.188], [3.602, 1.123, 5.894], [6.258, 10.175, 15.582], [8.343, 5.433, 6.58], [1.749, 6.509, 8.081], [4.61, 0.738, 11.488], [0.945, 9.954, 17.361], [5.746, 3.326, 8.802], [9.326, 0.898, 9.224], [5.062, 7.676, 10.106], [5.972, 8.356, 9.003], [3.092, 10.142, 5.391], [4.138, 3.494, 8.652], [6.659, 10.065, 20.713], [0.109, 8.213, 22.319], [0.158, 9.964, 24.274], [9.311, 9.934, 19.94], [1.524, 9.962, 22.799], [5.019, 7.681, 15.581], [8.222, 5.626, 16.929], [6.773, 2.955, 22.818], [0.026, 8.219, 20.101], [5.361, 1.21, 22.329], [5.03, 4.509, 16.485], [4.065, 2.706, 20.447], [9.364, 4.706, 23.91], [4.171, 7.193, 19.484], [8.216, 9.96, 24.339], [-0.036, 4.872, 20.237], [5.644, 2.683, 16.293], [7.884, 4.705, 22.531], [6.363, 5.337, 15.066], [6.773, 6.456, 22.817], [2.959, 9.96, 24.334], [8.218, 6.46, 24.339], [1.524, 2.961, 22.796], [3.44, 3.922, 17.501], [5.473, 8.323, 20.245], [3.384, 4.866, 19.955], [1.698, 8.152, 18.933], [6.776, 9.957, 22.813], [1.266, 9.974, 20.639], [9.958, 3.437, 16.433], [5.403, 2.956, 24.29], [5.357, 4.705, 22.331], [1.522, 6.462, 22.799], [2.639, 8.213, 22.515], [0.194, 6.3, 15.79], [7.887, 8.207, 22.526], [9.363, 8.208, 23.909], [5.333, 4.548, 20.229], [6.512, 6.354, 20.623], [5.358, 8.201, 22.33], [8.217, 2.955, 24.343], [9.365, 1.209, 23.908], [5.403, 6.454, 24.29], [2.549, 10.061, 18.799], [0.107, 4.711, 22.318], [5.33, 1.154, 20.125], [6.931, 8.277, 18.766], [4.118, 9.914, 20.176], [0.16, 2.962, 24.275], [2.647, 3.059, 19.077], [6.542, 2.927, 20.625], [4.106, 4.71, 23.911], [5.402, 9.958, 24.28], [2.546, 6.303, 18.844], [1.24, 6.432, 20.663], [2.641, 1.21, 22.513], [9.284, 1.988, 18.865], [4.106, 8.209, 23.911], [1.124, 4.712, 18.626], [6.028, 5.058, 18.328], [0.022, 1.123, 20.191], [2.637, 4.714, 22.515], [0.159, 6.46, 24.276], [5.071, 0.868, 16.762], [0.112, 1.215, 22.317], [4.107, 1.208, 23.91], [1.511, 1.339, 18.913], [0.968, 3.037, 20.672], [7.89, 1.208, 22.523], [7.801, 6.435, 18.763], [2.96, 2.961, 24.326], [2.96, 6.463, 24.331], [0.602, 4.328, 13.82], [3.96, 9.271, 17.426], [3.213, 6.61, 16.944], [10.026, 8.987, 16.666], [3.394, 3.342, 13.438], [7.791, 9.997, 18.811], [3.805, 4.546, 14.781], [9.227, 6.595, 20.265], [7.843, 6.988, 13.073], [3.911, 1.283, 18.387], [6.276, 8.64, 14.558], [8.76, 4.469, 19.113], [8.518, 3.226, 17.674], [7.047, 1.321, 12.461], [0.988, 4.801, 11.999], [1.265, 0.005, 14.086], [0.922, 4.651, 15.67], [6.436, 0.727, 18.395], [9.61, 7.832, 18.174], [8.934, 7.846, 10.655], [1.232, 7.966, 9.799], [7.39, 9.331, 11.979], [8.112, 5.928, 14.981]]}, "run_times": ["melt and quench of 2 cells with the learned potential PET-MAD, 64 runs (167 atoms): 2,304 to 5,700 s each on 4 vCPUs (AMD EPYC, Intel Xeon).", "r²SCAN relaxation, 128 runs (167 atoms): 124 to 1,288 s each on 16 vCPUs (AMD EPYC, Intel Xeon).", "HSE06 single point, 3 runs (167 atoms): 437 to 602 s each on 16 vCPUs (AMD EPYC)."]}